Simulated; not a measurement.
{"formula": "Na2BaNpCl8", "space_group": "P2/m", "property": "relaxed structure and formation energy", "method": {"name": "r²SCAN+rVV10", "program": "dft", "known_error": "On compounds of Pa to Cm in our tests, with or without rVV10, it missed over 50 measured formation enthalpies by 0.07 to 0.08 eV per atom and 147 volumes by 2.2% on average."}, "notes": ["The values with spin–orbit coupling rest on a further run, with no atom moved and the spins started along c. All the others leave it out. With Pa to Cm we haven't tested the coupling's effect on the formation energy against measurement, and it can differ much between functionals and between programs.", "The hull is built from a list of measured and predicted phases of these elements, in the same method. Most of those were relaxed by a learned potential and then loosely by DFT, which in a few left the potential's cell as it was.", "In our tests the cohesive energies of Th to Cm missed by up to 1 eV per atom.", "A label such as Cl1 counts that element's sites, in the structure's order.", "The formation energy is relative to bcc Na, bcc Ba, α-Np and Cl₂ molecules.", "Our list of phases has no other structure of this formula, so none was compared.", "A partly filled 5f shell has several states in r²SCAN, and a calculation can end in one that is up to 0.1 eV per atom above the lowest, with another gap and another ranking of the magnetic orders.", "The moments on neptunium are the spins alone, without the orbital moment, which opposes the spin and is usually as large or larger. The real moments on neptunium, and their order, may be quite different, or they may vanish.", "Neptunium has no stable isotope, so this crystal is radioactive.", "r²SCAN+rVV10 can choose the wrong magnetic order, or give one to a crystal that really has none."], "caution": "Some of these results are doubtful; see the notes after them.", "values": {"formation_energy_eV_per_atom": -2.323, "energy_above_hull_meV_per_atom": 77, "cohesive_energy_eV_per_atom": 3.98, "band_gap_eV": 1.39, "gap_is_direct": false, "least_direct_gap_eV": 1.44, "density_g_per_cm3": 3.28, "volume_Å3_per_atom": 29.67, "magnetic_order": "ferromagnetic", "kind_of_order_is_decided_in_this_method": false, "net_moment_μB_per_formula_unit": 3.0, "formation_energy_with_spin_orbit_eV_per_atom": -2.321, "band_gap_with_spin_orbit_eV": 1.44, "dimensions_of_bonding": 3, "is_polar": false, "nearest_neighbours_Å": {"Np–Cl": 2.6, "Na–Cl": 2.71, "Ba–Cl": 2.93}, "neighbours": {"Na": "6 Cl (2 at 2.71, 2 at 2.79 and 2 at 3.02 Å) [NaCl₆ octahedron, uneven bonds, angles 77 to 106°]", "Ba": "6 Cl (2 at 2.93 and 4 at 3.13 Å) [BaCl₆ octahedron, angles 70 to 110°]", "Np": "6 Cl (2 at 2.60 and 4 at 2.62 Å) [NpCl₆ octahedron, angles 86 to 94°]", "Cl1": "2 Na at 2.71 Å and 1 Ba at 2.93 Å", "Cl2": "1 Np at 2.60 Å and 2 Na at 3.02 Å", "Cl3": "1 Np at 2.62 Å, 1 Na at 2.79 Å and 1 Ba at 3.13 Å"}, "lowest_mixture_of_other_formulas": [{"formula": "Na2NpCl6", "space_group": "P4_2/mnm", "share_of_atoms": 0.75, "formation_energy_eV_per_atom": -2.19, "structure_is_from": "Alexandria"}, {"formula": "BaCl2", "space_group": "Pnma", "share_of_atoms": 0.25, "formation_energy_eV_per_atom": -3.03, "structure_is_from": "the Materials Project"}], "energy_above_that_mixture_meV_per_atom": 77}, "structure": {"cell": {"a": 6.171, "b": 8.912, "c": 6.475, "beta": 89.35}, "sites": [["Na", "2i", 0, 0.2387, 0], ["Ba", "1g", 0.5, 0, 0.5], ["Np", "1h", 0.5, 0.5, 0.5], ["Cl", "2m", 0.1082, 0, 0.7606], ["Cl", "2n", 0.1624, 0.5, 0.7441], ["Cl", "4o", 0.3487, 0.2868, 0.2628]], "relaxed_in": "r²SCAN+rVV10", "before_relaxation": {"source": "a calculated one from the Alexandria database", "space_group": "P2/m", "cell": {"a": 6.605, "b": 9.025, "c": 6.639, "beta": 90.14}, "sites": [["Na", "2i", 0, 0.2336, 0], ["Ba", "1g", 0.5, 0, 0.5], ["Np", "1h", 0.5, 0.5, 0.5], ["Cl", "2m", 0.1656, 0, 0.7965], ["Cl", "2n", 0.2091, 0.5, 0.7625], ["Cl", "4o", 0.3185, 0.2882, 0.2939]]}}, "notes_on_the_results": {"notes": ["DFT reaches this structure both by itself and after a learned potential has taken the relaxation's first steps. No distortion of lower symmetry was looked for, except any that an order of spins or orbitals brings, so the crystal may be unstable against one.", "Another state ties with parallel spins, which are shown by convention.", "The lowest orders that were compared lie within 1 meV per magnetic atom of each other, so in this method the crystal would order only below about 10 K, if at all, unless other pairs of spins couple more strongly.", "The crystal's relaxation moved far from the starting structure.", "Through its 6 Cl, Na shares edges with 2 Na, and corners with 4 Ba and 4 Np. Through its 6 Cl, Ba shares edges with 2 Np, and corners with 8 Na. Through its 6 Cl, Np shares edges with 2 Ba, and corners with 8 Na.", "The magnetic order is undecided, since the lowest states are too close to rank with confidence.", "The band gap is indirect, from Γ to the zone-boundary point k = (0, 0, 0.5). Both edges of the gap belong to the majority spin. The least direct gap within one spin lies at the zone-boundary point k = (0, 0.5, 0). r²SCAN puts the filled 5f levels of neptunium too high and the empty ones too low, so the real gap may be much wider than r²SCAN's, as it was by 1.5 to 2 eV in our tests of three dioxides. Here k is in the reciprocal axes of the conventional cell."]}, "run_times": {"relaxation_and_ground_state": ["The learned potential PET-OMat, first guess at the structure, which DFT may not use (12 atoms): 8 s on 4 vCPUs (Intel Xeon).", "r²SCAN+rVV10 single point, 7 runs (12 atoms): from 44 s (24 k-points, light settings) to 95 s (24 k-points, spin-polarised) on 4 vCPUs (Intel Xeon), summing to 8.4 min.", "r²SCAN+rVV10 single point, 12 runs (spin-polarised): from 30 s (24 atoms, 12 k-points, light settings) to 12 min (48 atoms, 40 k-points) on 16 vCPUs, summing to 24 min.", "r²SCAN+rVV10 relaxation, 3 runs (12 atoms, spin-polarised): from 54 s (24 k-points, 2 steps) to 7.1 min (24 k-points, 18 steps) on 16 vCPUs (Intel Xeon), summing to 10 min.", "r²SCAN+rVV10 single point with band energies, 3 runs (12 atoms, spin-polarised): from 55 s (24 k-points, bands at 17 k-points) to 2.3 min (160 k-points, bands at 40 k-points) on 16 vCPUs (Intel Xeon), summing to 5.0 min.", "r²SCAN+rVV10+SOC single point with band energies (12 atoms, 24 k-points, bands at 17 k-points): 2.1 min on 16 vCPUs (Intel Xeon).", "Together these used 12 vCPU-hours."]}}